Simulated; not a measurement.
{"formula": "InAsS3", "space_group": "Pnma", "property": "self-trapping of a carrier as a small polaron", "of": {"carrier": "hole"}, "method": {"name": "r²SCAN+rVV10 supercell at one k-point, searched from several distortions in PBEsol, with the carrier's self-interaction avoided by taking its energy from an orbital of the distorted, neutral cell and its forces from a run with a twentieth of it, and corrected for the cell's size", "program": "VASP 6.6.1, with our DFT code for the permittivities, and pydefect 0.10.1 for the correction", "known_error": "In 34 cases in oxides and halides, of which only three were free holes, it agreed with measurement on whether a carrier traps itself."}, "notes": ["A starting distortion around a single atom was calculated for S and As, and for no other element.", "Only a few of the crystal's bonds and sites were distorted, so a trap elsewhere isn't ruled out.", "The remaining notes are on the crystal's structure and ground state.", "The gap in r²SCAN+rVV10 is typically 20 to 30% too narrow, by our tests."], "caution": "Some of these results are doubtful; see the notes after them.", "structure": {"cell": {"a": 9.501, "b": 3.68, "c": 13.216}, "sites": [["In", "4c", 0.1467, 0.25, 0.0414], ["As", "4c", 0.0479, 0.25, 0.634], ["S", "4c", 0.0011, 0.25, 0.8794], ["S", "4c", 0.1583, 0.25, 0.4807], ["S", "4c", 0.3162, 0.25, 0.2001]], "relaxed_in": "r²SCAN+rVV10", "starting_structure": "a guess, made by putting other elements into another crystal's structure, and relaxing or resizing it with learned potentials"}, "values": {"trapping_energy_eV": 0.0}, "ground_state": {"method": "r²SCAN+rVV10", "program": "our DFT code", "energy_above_hull_meV_per_atom": 43, "magnetic_order": "none"}, "notes_on_the_results": {"notes": ["The supercell has 60 atoms, and its images lie 9.5 Å apart. In that cell, at one mean-value k-point, away from Γ, VASP relaxed six starting distortions with PBEsol, and then with r²SCAN+rVV10 the lowest that stayed localised and the likeliest that didn't. In r²SCAN+rVV10, at that k-point, the undistorted cell's highest filled orbital is 86% on S, 8% on In and 7% on As, counting only what lies within spheres about the atoms.", "No self-trapped hole was found. Held on a pair of S that were 3.46 Å apart, it costs 0.05 eV more than a free hole at the valence-band top, and is on the verge of spreading out. So the trapping energy is given as 0, though that cost is within this method's error. A large polaron, wider than the cell, isn't ruled out.", "The remaining notes are on the crystal's structure and ground state.", "An estimate puts this formula's other structure higher. It rests on a stored DFT result in our DFT code's r²SCAN, shifted by a fit to the scale of our DFT code's r²SCAN+rVV10. Only the shift depends on a structure that a learned potential relaxed."]}, "run_times": {"this_property": ["Our DFT code, r²SCAN single point, 2 runs (20 atoms): 17 s (20 k-points) and 25 s (84 k-points) on 4 vCPUs (AMD EPYC).", "Our DFT code, r²SCAN single point with band energies (20 atoms, 20 k-points, bands at 68 k-points): 10 s on 16 vCPUs (AMD EPYC).", "Our DFT code, r²SCAN single point with band energies, 3 runs (20 atoms, 20 k-points): from 14 s (bands at 7 k-points) to 28 s (bands at 18 k-points) on 4 vCPUs (AMD EPYC), summing to 58 s.", "Our DFT code, r²SCAN DFPT Γ-point phonons, permittivity and Born charges with their ground state (20 atoms, 60 k-points, further k-points of its own for the field's response): 4.6 min on 16 vCPUs (Intel Xeon).", "pydefect, finite-size charge corrections, 5 runs: 2 to 3 s each on 4 vCPUs, summing to 13 s."]}}